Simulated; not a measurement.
{"material": "CuSn", "family": "alloyed compounds of solder joints and wire bonds", "design": {"compound": "CuSn", "pad_additive": "none", "pad_percent": 10, "solder_additive": "none", "solder_percent": 40}, "formula": "CuSn", "started_from": "a structure of the plain compound from a list of calculated crystals, which a learned potential may have relaxed", "space_group_of_that_start": "P6_3/mmc", "method": "r²SCAN, at 0 K, with the cell and atoms relaxed and without spin–orbit coupling", "check_against_measurements": {"summary": "For plain compounds the change of volume passed its check against diffraction, where differences between two missed by 1.6 percentage points (root mean square, 106 crystals), or 2.1 for those of Fe and Co (19). So did an additive's effect on it in alloys without Fe or Co, missing by 0.8 in 10 series. The heat was compared with calorimetry on 52 crystals, and on 11 additions, whose effects it missed by 3.7 kJ for each mole of atoms, against a bar of 2.5, and the energy above rivals is unchecked.", "properties": {"change of volume": {"bar": "missed, with an error in an additive's effect of 1.01 percentage points in alloys with Fe or Co, the only ones that missed, against a bar of 1 and 1.7 for predicting no change", "least_change_taken_as_resolved": "2.2 percentage points"}, "heat of reaction": {"bar": "missed, with an error in a change of 11 kJ for each mole of atoms, against a bar of 8 and 27 for predicting no change", "least_change_taken_as_resolved": "11.1 kJ/mol of atoms"}}}, "warnings": "The compound is in the lowest of the ordered structures that were tried, which isn't always the one that is known, and it may form only when hot or under pressure. Most measured compounds of Cu, Ni, Fe and Co give out more heat than is calculated, so a positive heat needn't mean that one doesn't form. The rivals are the elements and a list of binary compounds, calculated in the same way, with no solid solutions or ternary compounds. Phonons aren't tested.", "volume_change_on_forming_from_the_solid_elements_percent": -4.72, "heat_of_formation_kJ_per_mole_of_atoms": -5.0, "energy_above_its_rivals_kJ_per_mole_of_atoms": -1.6, "rivals_lowest_mixture_by_shares_of_the_atoms": {"Sn": 0.083, "Cu6Sn5": 0.917}, "largest_move_of_an_atom_on_relaxing_angstrom": 0.0, "largest_strain_of_the_cells_shape_percent": 0.2, "passes_the_test_of_stability": true, "test_of_stability": "On relaxing, no atom moves by over 0.6 Å and the cell's shape strains by at most 12%. The crystal also lies at most 5 kJ for each mole of atoms above its rivals, or, if the compound without additives already lies above its own rivals, at most 5 kJ more than that.", "volume_cubic_angstrom_per_atom": 18.581, "density_g_per_cm3": 8.144, "structure_before_relaxing": {"cell_angstrom": [[4.1945, 0.0, 0.0], [-2.0972, 3.6325, 0.0], [0.0, 0.0, 5.0969]], "symbols": ["Cu", "Cu", "Sn", "Sn"], "fractional_positions": [[0.0, 0.0, 0.0], [0.0, 0.0, 0.5], [0.33333, 0.66667, 0.25], [0.66667, 0.33333, 0.75]]}, "structure_after_relaxing": {"cell_angstrom": [[4.1368, 0.0, -0.0], [-2.0684, 3.5825, 0.0], [0.0, 0.0, 5.015]], "symbols": ["Cu", "Cu", "Sn", "Sn"], "fractional_positions": [[0.0, 0.0, 0.0], [0.0, 0.0, 0.5], [0.33333, 0.66667, 0.25], [0.66667, 0.33333, 0.75]]}, "unused_percentage": "Where the design's additive is \"none\", nothing is added, and the percentage beside it has no effect.", "run_times": ["r²SCAN relaxation of the cell, 2 runs (4 atoms): 13 to 46 s each on 4 vCPUs (AMD EPYC).", "r²SCAN bands in the DFT code (4 atoms): 6 s on 16 vCPUs (AMD EPYC)."]}